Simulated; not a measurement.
{"material": "BaZr₀.₇₅Ti₀.₂₅O₃/PbSnO₃ on PbSnO₃(001)", "family": "junctions of perovskite oxides", "design": {"substrate": "PbSnO3", "face": "001", "first": "BaZr0.75Ti0.25O3", "second": "PbSnO3"}, "junction": "BaZr₀.₇₅Ti₀.₂₅O₃/PbSnO₃ on PbSnO₃(001)", "structure": "perovskite", "substrate": "PbSnO₃", "face": "(001)", "method": {"program": "dft", "version": "0.2.0 for most permittivities and relaxations of superlattices", "settings": "PAW at 520 eV. Each layer is relaxed in r²SCAN as a strained bulk crystal. Its band edges are those of a dielectric-dependent hybrid, which is PBE0 with its share of exact exchange set once to the inverse of the layer's electronic permittivity in r²SCAN. r²SCAN adds the shifts from a finer k-mesh and from spin–orbit coupling. The potentials at the atoms of an r²SCAN superlattice line up the two layers, whose middles are held while the interfaces relax, and the barriers are the mean of its two interfaces'."}, "check_against_measurements": {"summary": "The barrier for holes was compared with five measured junctions (Schafranek et al., 2011; Treske et al., 2015; Baniecki et al., 2017; Kim et al., 2019; Hoffmann et al., 2026), which are too few for a verdict. Two of the five are photoemission values that their authors think 0.3 and 0.4 eV too small, and two more junctions were left out since laboratories disagree. Its mean error was 0.58 eV in a value, more than the measured values' mean size of 0.34 eV, and 0.43 eV in a change between two junctions, which beats predicting no change (0.73 eV) only through one of the five. Two barriers calculated as 1.1 eV were measured as 0.16 and 0.30 eV, and one calculated as −0.54 eV as 0.15 eV. HSE06, which hadn't been chosen beforehand, did better on the same five, with 0.37 eV in a value and 0.16 eV in a change. The barrier for electrons did worse than predicting no change, with a mean error of 1.2 eV on six junctions, whose values were derived from valence offsets and gaps, or from tunnelling fits that their authors call underestimates (Kim et al., 2017 and 2019; Cho et al., 2021). Alloys and the gaps are unchecked.", "properties": {"barrier for holes": {"bar": "missed, with too few cases, an error in a change of 0.43 eV, against a bar of 0.35 and 0.73 for predicting no change, and an error in a value of 0.58 eV, against a bar of 0.17", "least_change_taken_as_resolved": "0.75 eV"}}, "failed": {"barrier for electrons": "an error in a change of 0.83 eV, against a bar of 0.13 and 0.27 for predicting no change"}}, "warnings": "An alloy is one small ordered cell, the interfaces are undoped, and the atoms don't vibrate. Whether a layer could be grown, or would relax its strain, separate or take another structure, is untested. Each bulk layer keeps a centre of inversion, so a ferroelectric is calculated unpolarised. The superlattice's free planes can polarise. In five junctions with a titanate, barring their moves in the plane changed the r²SCAN line-up by up to 0.05 eV. Relaxed in the DFT code's r²SCAN, eleven alloys' lattice constants lay from 0.1% below to 0.8% above the interpolated ones, so an alloy's strains can be out by that much. Two B cations in equal amounts are in rock-salt order, whose gap may be far from a random alloy's. The layers share an AO plane at one interface and a BO₂ plane at the other, and the barriers are the mean of the two. Those planes leave no charge even where the cations' valences differ, so any electron gas is left out.", "definitions": "The barrier for electrons is the second layer's conduction edge less the first's, and that for holes is the first's valence edge less the second's. Of the four methods, the last is the result, and the only one that the check against measurements speaks of. The substrate only sets the lattice in the plane. Strain is positive under tension, against a lattice that in an alloy is interpolated linearly between calculated ones.", "barriers_from_the_first_layer_into_the_second_eV": {"r²SCAN": {"electrons": -0.328, "holes": -0.42}, "HSE06": {"electrons": -0.539, "holes": -0.6}, "dielectric-dependent hybrid": {"electrons": -0.626, "holes": -0.728}, "that hybrid with spin–orbit coupling": {"electrons": -0.658, "holes": -0.714}}, "calculated_alignment": "straddling (type I)", "layers": [{"material": "BaZr₀.₇₅Ti₀.₂₅O₃", "is_an_ordered_model_of_an_alloy": true, "strains_along_the_cell_vectors_in_the_plane_percent": [-1.92, -1.92], "principal_strains_in_the_plane_percent": [-1.92, -1.92], "strain_along_the_growth_percent": 1.38, "mean_bonds_A": {"Zr–O": 2.091, "Ti–O": 1.992}, "mean_B_O_B_angles_degrees": {"in the plane": 170.8, "across the plane": 180.0}, "electronic_permittivity_r2scan": 4.8, "share_of_exact_exchange": 0.208, "orbitals_of_the_edges_r2scan": {"valence": {"O 2p": 1.0}, "conduction": {"O 2p": 0.011, "Zr 4d": 0.298, "Ti 3d": 0.689}}, "gap_eV": {"r²SCAN": 2.939, "HSE06": 4.017, "dielectric-dependent hybrid": 4.376, "that hybrid with spin–orbit coupling": 4.375}, "structure_before_relaxing_A": {"symbols": ["O", "O", "O", "O", "O", "O", "O", "O", "O", "O", "O", "O", "Zr", "Zr", "Zr", "Ti", "Ba", "Ba", "Ba", "Ba"], "cell": [[5.759, 0.0, 0.0], [0.0, 5.759, 0.0], [0.0, 0.0, 8.402394]], "positions": [[1.295775, 1.583725, -0.210041], [4.175275, 1.295775, 0.210041], [1.583725, 4.463225, -0.210041], [4.463225, 4.175275, 0.210041], [0.287976, 0.0, 2.100598], [2.591524, 2.8795, 2.100598], [1.295775, 1.583725, 4.411238], [4.175275, 1.295775, 3.991156], [1.583725, 4.463225, 4.411238], [4.463225, 4.175275, 3.991156], [-0.287976, 0.0, 6.301795], [3.167476, 2.8795, 6.301795], [0.0, 0.0, 0.0], [2.8795, 2.8795, 0.0], [0.0, 0.0, 4.201197], [2.8795, 2.8795, 4.201197], [2.8795, 0.0, 2.100598], [0.0, 2.8795, 2.100598], [2.8795, 0.0, 6.301795], [0.0, 2.8795, 6.301795]]}, "structure_after_relaxing_A": {"symbols": ["O", "O", "O", "O", "O", "O", "O", "O", "O", "O", "O", "O", "Zr", "Zr", "Zr", "Ti", "Ba", "Ba", "Ba", "Ba"], "cell": [[5.759, 0.0, 0.0], [0.0, 5.759, 0.0], [1.6e-05, -6.8e-05, 8.41982]], "positions": [[1.237198, 1.645651, 8.419747], [4.113275, 1.237176, -7.6e-05], [1.64574, 4.521757, 8.419896], [4.521818, 4.113282, 7.3e-05], [-4e-06, 7.3e-05, 2.119902], [2.879513, 2.879424, 2.180536], [1.513587, 1.455427, 4.209966], [4.303552, 1.513549, 4.209977], [1.455464, 4.245384, 4.209843], [4.245429, 4.303505, 4.209854], [5.75902, -0.00014, 6.299918], [2.879503, 2.879508, 6.239284], [-0.0, 0.0, -0.0], [2.8795, 2.8795, -0.0], [8e-06, -3.4e-05, 4.20991], [2.879508, 2.879466, 4.20991], [2.879518, -2.3e-05, 2.164113], [1e-06, 2.879475, 2.164102], [2.879498, -4.5e-05, 6.255707], [1.5e-05, 2.879458, 6.255718]]}}, {"material": "PbSnO₃", "is_an_ordered_model_of_an_alloy": false, "strains_along_the_cell_vectors_in_the_plane_percent": [0.0, 0.0], "principal_strains_in_the_plane_percent": [0.0, 0.0], "strain_along_the_growth_percent": -0.24, "mean_bonds_A": {"Sn–O": 2.066}, "mean_B_O_B_angles_degrees": {"in the plane": 160.4, "across the plane": 159.3}, "electronic_permittivity_r2scan": 5.58, "share_of_exact_exchange": 0.179, "orbitals_of_the_edges_r2scan": {"valence": {"O 2p": 0.794, "Pb 6s": 0.194, "Pb 6p": 0.005}, "conduction": {"O 2s": 0.125, "O 2p": 0.263, "Sn 5s": 0.56, "Pb 6s": 0.045, "Pb 6p": 0.006}}, "gap_eV": {"r²SCAN": 2.191, "HSE06": 2.878, "dielectric-dependent hybrid": 3.022, "that hybrid with spin–orbit coupling": 3.003}, "structure_before_relaxing_A": {"symbols": ["O", "O", "O", "O", "O", "O", "O", "O", "O", "O", "O", "O", "Sn", "Sn", "Sn", "Sn", "Pb", "Pb", "Pb", "Pb"], "cell": [[5.759, 0.0, 0.0], [0.0, 5.759, 0.0], [0.0, 0.0, 8.144]], "positions": [[1.295775, 1.583725, -0.203611], [4.175275, 1.295775, 0.203611], [1.583725, 4.463225, -0.203611], [4.463225, 4.175275, 0.203611], [0.287934, 0.0, 2.036], [2.591566, 2.8795, 2.036], [1.295775, 1.583725, 4.275611], [4.175275, 1.295775, 3.868389], [1.583725, 4.463225, 4.275611], [4.463225, 4.175275, 3.868389], [-0.287934, 0.0, 6.108], [3.167434, 2.8795, 6.108], [0.0, 0.0, 0.0], [2.8795, 2.8795, 0.0], [0.0, 0.0, 4.072], [2.8795, 2.8795, 4.072], [2.8795, 0.0, 2.036], [0.0, 2.8795, 2.036], [2.8795, 0.0, 6.108], [0.0, 2.8795, 6.108]]}, "structure_after_relaxing_A": {"symbols": ["O", "O", "O", "O", "O", "O", "O", "O", "O", "O", "O", "O", "Sn", "Sn", "Sn", "Sn", "Pb", "Pb", "Pb", "Pb"], "cell": [[5.759, 0.0, 0.0], [0.0, 5.759, 0.0], [0.0, 0.0, 8.124748]], "positions": [[1.300225, 1.57681, 7.831419], [4.179725, 1.30269, 0.293329], [1.579275, 4.45631, 7.831419], [4.458775, 4.18219, 0.293329], [0.369822, 0.029134, 2.031187], [2.509678, 2.908634, 2.031187], [1.300225, 1.57681, 4.355703], [4.179725, 1.30269, 3.769045], [1.579275, 4.45631, 4.355703], [4.458775, 4.18219, 3.769045], [5.389178, -0.029134, 6.093561], [3.249322, 2.850366, 6.093561], [0.0, -0.0, 0.0], [2.8795, 2.8795, 0.0], [0.0, -0.0, 4.062374], [2.8795, 2.8795, 4.062374], [2.92934, -0.06949, 2.031187], [-0.04984, 2.81001, 2.031187], [2.82966, 0.06949, 6.093561], [0.04984, 2.94899, 6.093561]]}}], "superlattice": {"thicknesses_A": {"BaZr₀.₇₅Ti₀.₂₅O₃": 23.2, "PbSnO₃": 26.4}, "atoms_held": [1, 3, 6, 8, 11, 14, 17, 20, 23, 26, 29, 31, 34, 36, 39, 42, 45, 48, 51, 53, 56, 59, 63, 66, 70, 73, 76, 79, 82, 85, 89, 92, 95, 98, 102, 105, 108, 111, 115, 118], "structure_before_relaxing_A": {"symbols": ["O", "O", "O", "O", "O", "O", "O", "O", "O", "O", "O", "O", "O", "O", "O", "O", "O", "O", "O", "O", "O", "O", "O", "O", "O", "O", "O", "O", "O", "O", "O", "O", "O", "Zr", "Zr", "Zr", "Zr", "Zr", "Zr", "Zr", "Zr", "Ti", "Ti", "Ti", "Ba", "Ba", "Ba", "Ba", "Ba", "Ba", "Ba", "Ba", "Ba", "Ba", "Ba", "O", "O", "O", "O", "O", "O", "O", "O", "O", "O", "O", "O", "O", "O", "O", "O", "O", "O", "O", "O", "O", "O", "O", "O", "O", "O", "O", "O", "O", "O", "O", "O", "O", "O", "O", "O", "O", "O", "O", "Sn", "Sn", "Sn", "Sn", "Sn", "Sn", "Sn", "Sn", "Sn", "Sn", "Sn", "Sn", "Sn", "Pb", "Pb", "Pb", "Pb", "Pb", "Pb", "Pb", "Pb", "Pb", "Pb", "Pb", "Pb", "Pb"], "cell": [[5.759, 0.0, 0.0], [0.0, 5.759, 0.0], [4.4e-05, -0.000187, 49.559936]], "positions": [[1.237226, 1.645532, 49.559863], [1.237198, 1.645651, 8.419747], [1.237214, 1.645583, 16.839567], [4.113291, 1.237108, 8.419744], [4.113307, 1.23704, 16.839564], [1.645724, 4.521825, 7.6e-05], [1.64574, 4.521757, 8.419896], [1.645756, 4.521689, 16.839716], [4.521834, 4.113214, 8.419893], [4.52185, 4.113146, 16.839713], [5.758996, 7.3e-05, 2.119902], [1.2e-05, 5e-06, 10.539722], [2.8e-05, -6.3e-05, 18.959542], [2.879513, 2.879424, 2.180536], [2.879529, 2.879356, 10.600356], [2.879545, 2.879288, 19.020176], [1.513587, 1.455427, 4.209966], [1.513603, 1.455359, 12.629786], [1.513619, 1.455291, 21.049606], [4.303552, 1.513549, 4.209977], [4.303568, 1.513481, 12.629797], [4.303584, 1.513413, 21.049617], [1.455464, 4.245384, 4.209843], [1.45548, 4.245316, 12.629663], [1.455496, 4.245248, 21.049483], [4.245429, 4.303505, 4.209854], [4.245445, 4.303437, 12.629674], [4.245461, 4.303369, 21.049494], [2e-05, 5.75886, 6.299918], [3.6e-05, 5.758792, 14.719738], [2.879503, 2.879508, 6.239284], [2.879519, 2.87944, 14.659104], [2.879535, 2.879372, 23.078924], [0.0, -0.0, -0.0], [1.6e-05, 5.758932, 8.41982], [3.2e-05, 5.758864, 16.83964], [2.879516, 2.879432, 8.41982], [2.879532, 2.879364, 16.83964], [8e-06, 5.758966, 4.20991], [2.4e-05, 5.758898, 12.62973], [4e-05, 5.75883, 21.04955], [2.879508, 2.879466, 4.20991], [2.879524, 2.879398, 12.62973], [2.87954, 2.87933, 21.04955], [2.879518, 5.758977, 2.164113], [2.879534, 5.758909, 10.583933], [2.87955, 5.758841, 19.003753], [5.759001, 2.879475, 2.164102], [1.7e-05, 2.879407, 10.583922], [3.3e-05, 2.879339, 19.003742], [2.879498, 5.758955, 6.255707], [2.879514, 5.758887, 14.675527], [1.5e-05, 2.879458, 6.255718], [3.1e-05, 2.87939, 14.675538], [4.7e-05, 2.879322, 23.095358], [1.300269, 1.576623, 24.892363], [1.300269, 1.576623, 33.017111], [1.300269, 1.576623, 41.141859], [4.179769, 1.302503, 25.479021], [4.179769, 1.302503, 33.603769], [4.179769, 1.302503, 41.728517], [4.179725, 1.30269, 0.293329], [1.579319, 4.456123, 24.892363], [1.579319, 4.456123, 33.017111], [1.579319, 4.456123, 41.141859], [4.458819, 4.182003, 25.479021], [4.458819, 4.182003, 33.603769], [4.458819, 4.182003, 41.728517], [4.458775, 4.18219, 0.293329], [0.369866, 0.028947, 27.216879], [0.369866, 0.028947, 35.341627], [0.369866, 0.028947, 43.466375], [2.509722, 2.908447, 27.216879], [2.509722, 2.908447, 35.341627], [2.509722, 2.908447, 43.466375], [1.300269, 1.576623, 29.541395], [1.300269, 1.576623, 37.666143], [1.300269, 1.576623, 45.790891], [4.179769, 1.302503, 28.954737], [4.179769, 1.302503, 37.079485], [4.179769, 1.302503, 45.204233], [1.579319, 4.456123, 29.541395], [1.579319, 4.456123, 37.666143], [1.579319, 4.456123, 45.790891], [4.458819, 4.182003, 28.954737], [4.458819, 4.182003, 37.079485], [4.458819, 4.182003, 45.204233], [5.389222, 5.729679, 23.154505], [5.389222, 5.729679, 31.279253], [5.389222, 5.729679, 39.404001], [5.389222, 5.729679, 47.528749], [3.249366, 2.850179, 31.279253], [3.249366, 2.850179, 39.404001], [3.249366, 2.850179, 47.528749], [4.4e-05, 5.758813, 25.185692], [4.4e-05, 5.758813, 33.31044], [4.4e-05, 5.758813, 41.435188], [2.879544, 2.879313, 25.185692], [2.879544, 2.879313, 33.31044], [2.879544, 2.879313, 41.435188], [2.8795, 2.8795, 0.0], [4.4e-05, 5.758813, 29.248066], [4.4e-05, 5.758813, 37.372814], [4.4e-05, 5.758813, 45.497562], [2.879544, 2.879313, 29.248066], [2.879544, 2.879313, 37.372814], [2.879544, 2.879313, 45.497562], [2.929384, 5.689323, 27.216879], [2.929384, 5.689323, 35.341627], [2.929384, 5.689323, 43.466375], [5.709204, 2.809823, 27.216879], [5.709204, 2.809823, 35.341627], [5.709204, 2.809823, 43.466375], [2.829704, 0.069303, 23.154505], [2.829704, 0.069303, 31.279253], [2.829704, 0.069303, 39.404001], [2.829704, 0.069303, 47.528749], [0.049884, 2.948803, 31.279253], [0.049884, 2.948803, 39.404001], [0.049884, 2.948803, 47.528749]]}, "structure_after_relaxing_A": {"symbols": ["O", "O", "O", "O", "O", "O", "O", "O", "O", "O", "O", "O", "O", "O", "O", "O", "O", "O", "O", "O", "O", "O", "O", "O", "O", "O", "O", "O", "O", "O", "O", "O", "O", "Zr", "Zr", "Zr", "Zr", "Zr", "Zr", "Zr", "Zr", "Ti", "Ti", "Ti", "Ba", "Ba", "Ba", "Ba", "Ba", "Ba", "Ba", "Ba", "Ba", "Ba", "Ba", "O", "O", "O", "O", "O", "O", "O", "O", "O", "O", "O", "O", "O", "O", "O", "O", "O", "O", "O", "O", "O", "O", "O", "O", "O", "O", "O", "O", "O", "O", "O", "O", "O", "O", "O", "O", "O", "O", "O", "Sn", "Sn", "Sn", "Sn", "Sn", "Sn", "Sn", "Sn", "Sn", "Sn", "Sn", "Sn", "Sn", "Pb", "Pb", "Pb", "Pb", "Pb", "Pb", "Pb", "Pb", "Pb", "Pb", "Pb", "Pb", "Pb"], "cell": [[5.759, 0.0, 0.0], [0.0, 5.759, 0.0], [4.4e-05, -0.000187, 49.559936]], "positions": [[1.546197, 1.373089, 49.544362], [1.237198, 1.645651, 8.419747], [1.244652, 1.637621, 16.83115], [4.113291, 1.237108, 8.419744], [4.121513, 1.244275, 16.852034], [1.379635, 4.226062, -0.028755], [1.64574, 4.521757, 8.419896], [1.642867, 4.514396, 16.82617], [4.521834, 4.113214, 8.419893], [4.515852, 4.115465, 16.838469], [5.832485, -0.008925, 2.135924], [1.2e-05, 5e-06, 10.539722], [0.021014, -0.022463, 18.960555], [2.817094, 2.891355, 2.215371], [2.879529, 2.879356, 10.600356], [2.85173, 2.879917, 19.018523], [1.496717, 1.478415, 4.246272], [1.513603, 1.455359, 12.629786], [1.494435, 1.438331, 21.053081], [4.288972, 1.496124, 4.199854], [4.303568, 1.513481, 12.629797], [4.287447, 1.473644, 20.972357], [1.479772, 4.269669, 4.255055], [1.45548, 4.245316, 12.629663], [1.452447, 4.215812, 21.061775], [4.270254, 4.287613, 4.205444], [4.245445, 4.303437, 12.629674], [4.258319, 4.253443, 20.989508], [-0.008905, 5.761976, 6.309174], [3.6e-05, 5.758792, 14.719738], [2.893877, 2.88015, 6.246798], [2.879519, 2.87944, 14.659104], [2.979589, 2.718801, 23.062343], [0.003415, 0.002392, 0.027001], [1.6e-05, 5.758932, 8.41982], [0.001983, 5.755745, 16.843362], [2.879516, 2.879432, 8.41982], [2.877468, 2.87996, 16.816403], [0.003445, 5.765707, 4.219366], [2.4e-05, 5.758898, 12.62973], [0.014731, 5.775605, 21.053831], [2.868837, 2.888717, 4.224315], [2.879524, 2.879398, 12.62973], [2.899809, 2.923199, 20.98942], [2.889428, 5.772938, 2.170623], [2.879534, 5.758909, 10.583933], [2.882771, 5.76873, 19.012418], [5.75655, 2.890207, 2.172545], [1.7e-05, 2.879407, 10.583922], [0.001868, 2.874949, 18.993475], [2.881477, 5.762658, 6.257891], [2.879514, 5.758887, 14.675527], [-0.002637, 2.882447, 6.257975], [3.1e-05, 2.87939, 14.675538], [0.020018, 2.918617, 23.064043], [1.25721, 1.615755, 25.073527], [1.300269, 1.576623, 33.017111], [1.287902, 1.584258, 41.173922], [4.100182, 1.22165, 25.26037], [4.179769, 1.302503, 33.603769], [4.164791, 1.286752, 41.714609], [4.392059, 1.530224, 0.18762], [1.652285, 4.525567, 24.949195], [1.579319, 4.456123, 33.017111], [1.587862, 4.463362, 41.16081], [4.531789, 4.099502, 25.321081], [4.458819, 4.182003, 33.603769], [4.471946, 4.166134, 41.711538], [4.235225, 4.387631, 0.144899], [0.313331, -0.140277, 27.212409], [0.369866, 0.028947, 35.341627], [0.344203, 0.034954, 43.463937], [2.582967, 3.032542, 27.201863], [2.509722, 2.908447, 35.341627], [2.532037, 2.923332, 43.467589], [1.26014, 1.620584, 29.456672], [1.300269, 1.576623, 37.666143], [1.184257, 1.679777, 45.700769], [4.133949, 1.260155, 28.976931], [4.179769, 1.302503, 37.079485], [4.065176, 1.182233, 45.293996], [1.617729, 4.4983, 29.501887], [1.579319, 4.456123, 37.666143], [1.694526, 4.558422, 45.72154], [4.517846, 4.127888, 29.027133], [4.458819, 4.182003, 37.079485], [4.578194, 4.044411, 45.353161], [5.563901, 5.77913, 23.131738], [5.399414, 5.734505, 31.280526], [5.389222, 5.729679, 39.404001], [5.491608, 5.787293, 47.500958], [3.238138, 2.84348, 31.27889], [3.249366, 2.850179, 39.404001], [3.177782, 2.723494, 47.535137], [0.013632, 5.758962, 25.176759], [4.4e-05, 5.758813, 33.31044], [-0.013746, 5.751469, 41.426947], [2.867678, 2.887752, 25.140894], [2.879544, 2.879313, 33.31044], [2.890338, 2.87667, 41.430823], [2.889143, 2.889873, 0.083956], [-0.019377, 5.772573, 29.248819], [4.4e-05, 5.758813, 37.372814], [0.013472, 5.741204, 45.489861], [2.893854, 2.874413, 29.243341], [2.879544, 2.879313, 37.372814], [2.859742, 2.876582, 45.505082], [2.832092, 5.631225, 27.157491], [2.929384, 5.689323, 35.341627], [2.88032, 5.666847, 43.46277], [5.760381, 2.924908, 27.209968], [5.709204, 2.809823, 35.341627], [5.753813, 2.766616, 43.468823], [2.955794, 0.244162, 23.094226], [2.836556, 0.070137, 31.267944], [2.829704, 0.069303, 39.404001], [2.94282, 0.142949, 47.552627], [0.036065, 2.963673, 31.260949], [0.049884, 2.948803, 39.404001], [-0.071713, 2.90601, 47.537024]]}}, "run_times": ["r²SCAN relaxation of a strained layer in the DFT code, 4 runs (20 atoms): 52 to 69 s each on 16 vCPUs (AMD EPYC).", "r²SCAN bands and permittivity of a strained layer in the DFT code, 2 runs (20 atoms): 135 to 154 s each on 16 vCPUs (AMD EPYC).", "r²SCAN, HSE06, dielectric-dependent hybrid and spin–orbit levels of a strained layer in the DFT code, 2 runs (20 atoms): 150 to 162 s each on 16 vCPUs (AMD EPYC).", "r²SCAN relaxation of the superlattice (120 atoms): 374 s on 16 vCPUs (Intel Xeon)."]}